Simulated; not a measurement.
{"formula": "AgIn5Se8", "space_group": "P-42m", "property": "doping limits", "method": {"name": "r²SCAN+rVV10 supercells of the charged native defects, at one k-point, corrected for their size, and set against HSE06's band edges", "program": "VASP 6.6.1, with our DFT code for the band edges and the permittivity, and pydefect 0.10.1 for the correction", "known_error": "Where two crystals' limits differed by 0.75 eV or more, the one with the lower value had reached the higher measured carrier density in 26 of 26 p-type pairs, mostly against three oxides, and 36 of 47 n-type ones, and in wide gaps the limits can be too hopeful by 0.7 eV or more."}, "notes": ["The limits are from vacancies of Ag, In and Se; interstitial Ag, In and Se; the antisites Se on Ag, Se on In, Ag on Se, In on Se, In on Ag and Ag on In. Net charges are in brackets, with any spin. With its electrons paired, each is taken at its usual charges, or, if it has none, at growing charges of both signs, up to one that is too great for it, and beyond 4 only as far as its ions' full charges lead. Unpaired electrons are tried where one of those states has a level for them. A listed state needn't be the defect's stable one anywhere in the gap, and at a high charge may include carriers that the host traps beside it. The supercell has 56 atoms, and its images lie 11.6 Å apart. There, at one mean-value k-point, away from Γ, VASP relaxed 79 defect structures with PBEsol, and then, with r²SCAN+rVV10, each defect's best at each charge that it held. A relaxation stops, often at its first step in the second functional, once it is predicted to gain under 4 meV more in the first or 8 meV in the second, and that gain is counted. One that runs out of steps may have up to 50 meV left. The size correction (after Kumagai and Oba) uses a static permittivity of 10.4 to 11.5 by axis.", "A limit is the Fermi level at which the first of these native defects costs nothing, and says nothing of whether a dopant dissolves or is shallow.", "The remaining notes are on the crystal's structure and ground state.", "A real form can lie above another if it is made at high pressure or temperature. DFT can also misrank two forms, as r²SCAN puts rutile above anatase, and hcp Co above bcc.", "r²SCAN+rVV10 puts Cu's and Ag's filled d levels too high, so such a compound's gap is typically 0.6 to 1.1 eV too narrow, and can close."], "values": {"host_band_gap_eV": 1.18, "p_type_limit_above_valence_band_eV": 0.48, "n_type_limit_below_conduction_band_eV": -0.11, "growth_for_these_limits": "the best for each doping"}, "structure": {"cell": {"a": 5.799, "c": 11.761}, "sites": [["Ag", "1a", 0, 0, 0], ["In", "1b", 0.5, 0.5, 0.5], ["In", "4m", 0, 0.5, 0.2453], ["Se", "4n", 0.225, 0.225, 0.3883], ["Se", "4n", 0.2754, 0.2754, 0.8836]], "relaxed_in": "r²SCAN+rVV10", "starting_structure": "a measured one from the Crystallography Open Database"}, "ground_state": {"method": "r²SCAN+rVV10", "program": "our DFT code", "energy_above_hull_meV_per_atom": 6, "magnetic_order": "none"}, "notes_on_the_results": {"notes": ["Aligned by the mean electrostatic potential, HSE06's valence-band top lies 0.36 eV below r²SCAN+rVV10's, and its conduction-band bottom 0.19 eV above r²SCAN+rVV10's, whose gap is 0.63 eV with the supercell's settings. The chemical potentials are bounded by the crystal's competing phases, calculated in our DFT code with r²SCAN+rVV10 at 0 K. Any lower form of its own formula is ignored. These energies put the crystal 2 meV per atom above its competing phases of other formulas, which is within the functional's error, so it is taken as level with them, which narrows the chemical potentials' range or fixes them.", "p-type limit: 0.48 eV, counted from the valence-band top into the gap. With the Fermi level there, In on Ag (2+) costs nothing. This is with chemical potentials, counted from the elements at 0 K, of −0.34 eV for Ag, −1.69 eV for In and 0.00 eV for Se, in equilibrium with elemental Se, solid AgIn₃Se₅ (structure by analogy) and solid In₂Se₃ (structure by analogy). The limit depends on how stable solid AgIn₃Se₅ and solid In₂Se₃ really are, for which only a predicted structure was used.", "In that growth, with the Fermi level at the valence-band top, the formation energies, in the order in which the donors would pin it, are −0.96 eV for In on Ag (2+), −0.47 eV for interstitial Ag (+), −0.43 eV for interstitial In (3+), 0.76 eV for Se on Ag (3+), 0.88 eV for Se on Ag (2+, spin 1/2), 1.68 eV for In on Se (3+), 0.62 eV for Se on Ag (+), 1.76 eV for the Se vacancy (2+), 1.85 eV for In on Se (2+, spin 1/2), 1.02 eV for Se on In (+), 1.09 eV for Ag on Se (+), 2.25 eV for In on Se (+) and 3.16 eV for interstitial In (+). Where a defect costs more at a greater charge, by these energies it never takes that charge with the Fermi level in the gap. In on Ag (2+) has 4 Se at 2.62 Å, where Ag had 4 Se at 2.64 Å.", "n-type limit: −0.11 eV, counted from the conduction-band bottom into the gap, and so inside the band. Only with the Fermi level there would Ag on In (2−) cost nothing. By HSE06's edges that is too near the edge to tell whether n-type doping is hindered. This is with chemical potentials, counted from the elements at 0 K, of 0.00 eV for Ag, −0.66 eV for In and −0.68 eV for Se, in equilibrium with elemental Ag, solid AgIn₃Se₅ (structure by analogy) and solid In₂Se₃ (structure by analogy). The limit depends on how stable solid AgIn₃Se₅ and solid In₂Se₃ really are, for which only a predicted structure was used.", "In that growth, with the Fermi level at the conduction-band bottom, the formation energies, in the order in which the acceptors would pin it, are 0.21 eV for Ag on In (2−), 1.32 eV for the In vacancy (3−), 0.52 eV for the Ag vacancy (−), 1.57 eV for the Se vacancy (2−), 0.89 eV for Ag on Se (−), 3.06 eV for In on Se (3−), 3.28 eV for Ag on Se (3−), 1.17 eV for the Se vacancy (−, spin 1/2), 2.34 eV for Ag on Se (2−, spin 1/2), 1.74 eV for In on Se (−) and 3.83 eV for interstitial Se (2−). Where a defect costs more at a greater charge, by these energies it never takes that charge with the Fermi level in the gap. Ag on In (2−) has 4 Se at 2.63 to 2.66 Å, where In had 4 Se at 2.61 Å.", "Se on In (3+), Se on In (2+), Ag on Se (3+), Ag on Se (2+), In on Se (5+) and In on Se (4+) are left out, since each doesn't hold that charge here, and takes electrons from the valence band or from distant atoms. Interstitial In (2+), interstitial Se (−) and In on Se (2−) are left out, since each doesn't hold that charge here, and gives electrons to the conduction band or to distant atoms. Whether a defect holds a charge was tested only in PBEsol or r²SCAN, so a state that is left out might be held with the Fermi level between r²SCAN's band edge and HSE06's. The n-type limit lies beyond r²SCAN's own band edge, so such a state could pin the Fermi level sooner. A hole or an electron in a wide orbital that is made of a band's own states is taken to move with that band's edge from r²SCAN to HSE06. The formation energies above include that change, which is 0.36 eV for Se on Ag (2+, spin 1/2), 0.39 eV for interstitial Se (2−), 0.39 eV for Ag on Se (3−) and 0.19 eV for Ag on Se (2−, spin 1/2).", "The remaining notes are on the crystal's structure and ground state.", "The crystal lies 6 meV per atom above another structure of this formula, one built by analogy with a form of AgIn₅S₈, in space group F-43m."]}, "run_times": {"this_property": ["Our DFT code, r²SCAN single point, 2 runs (14 atoms): 17 s (32 k-points) and 29 s (100 k-points) on 4 vCPUs (AMD EPYC).", "Our DFT code, r²SCAN single point with band energies (14 atoms, 64 k-points, bands at 59 k-points): 21 s on 16 vCPUs (AMD EPYC).", "Our DFT code, r²SCAN single point with band energies (14 atoms, 64 k-points, bands at 14 k-points): 31 s on 4 vCPUs (AMD EPYC).", "Our DFT code, HSE06 single point with band energies (14 atoms, 75 k-points, bands at 2 k-points): 4.1 min on 16 vCPUs (AMD EPYC).", "Our DFT code, r²SCAN single point with band energies (14 atoms, 75 k-points, bands at 4 k-points): 15 s on 4 vCPUs (AMD EPYC).", "Our DFT code, r²SCAN DFPT Γ-point phonons, permittivity and Born charges with their ground state (14 atoms, 100 k-points, 405-point k-mesh for the density and further k-points of its own for the field's response): 4.1 min on 16 vCPUs (AMD EPYC).", "pydefect, finite-size charge corrections, 104 runs: 2 to 5 s each on 4 vCPUs (AMD EPYC), summing to 4.2 min.", "Its runs, timed or not, include those on the perfect crystal, and any on an element, but not those behind its hull of competing phases."]}}